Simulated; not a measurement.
{"formula": "CaIrPdGa2", "space_group": "P4/nmm", "property": "electric field gradients and quadrupole couplings", "method": {"name": "r²SCAN", "program": "our DFT code", "known_error": "These runs use's own PAW data, which differ from the ground state's."}, "notes": ["The gradients are for atoms at rest. Vzz is the tensor's principal value of largest size. A coupling is the size of eQVzz/h, for the isotope's tabulated quadrupole moment Q (Stone, IAEA, INDC(NDS)-0833, 2021). A site's number counts its element's sites in the structure's order.", "Spin–orbit coupling is left out, which can move the gradients at and beside Ir. In our tests it moved some heavy elements' by next to nothing, and Bi's in Bi₂Se₃ by over half."], "caution": "Some of these results are doubtful; see the notes after them.", "structure": {"origin_choice": 2, "cell": {"a": 4.185, "c": 10.488}, "sites": [["Ca", "2c", 0.25, 0.25, 0.259], ["Ir", "2c", 0.25, 0.25, 0.6342], ["Pd", "2a", 0.75, 0.25, 0], ["Ga", "2b", 0.75, 0.25, 0.5], ["Ga", "2c", 0.25, 0.25, 0.8666]], "relaxed_in": "r²SCAN", "starting_structure": "a calculated one from the Open Quantum Materials Database"}, "values": {"sites": {"Ca": {"Vzz_1e21_V_per_m2": 2.02, "asymmetry": 0.0, "isotope": "43Ca", "quadrupole_coupling_size_MHz": 1.99, "highest_NQR_line_MHz": 0.426}, "Ir": {"Vzz_1e21_V_per_m2": -11.7, "asymmetry": 0.0, "Vzz_axis": "along c (towards a neighbouring Ga)", "isotope": "191Ir", "quadrupole_coupling_size_MHz": 231, "highest_NQR_line_MHz": 116}, "Pd": {"Vzz_1e21_V_per_m2": 6.01, "asymmetry": 0.0, "isotope": "105Pd", "quadrupole_coupling_size_MHz": 96.0, "highest_NQR_line_MHz": 28.8}, "Ga1": {"Vzz_1e21_V_per_m2": -1.56, "asymmetry": 0.0, "isotope": "69Ga", "quadrupole_coupling_size_MHz": 6.47, "highest_NQR_line_MHz": 3.23}, "Ga2": {"Vzz_1e21_V_per_m2": -8.96, "asymmetry": 0.0, "isotope": "69Ga", "quadrupole_coupling_size_MHz": 37.1, "highest_NQR_line_MHz": 18.5}}}, "ground_state": {"method": "r²SCAN", "program": "our DFT code", "energy_above_hull_meV_per_atom": 1, "magnetic_order": "none"}, "notes_on_the_results": {"notes": ["By Löwdin's projections in our DFT code, Ir's d orbitals hold 8.23 electrons, and dxy + dx²−y² − (dxz + dyz)/2 − dz² is +0.10, with z along the axis of Vzz. These counts move charge from anions to cations, so they compare only between sites with like neighbours, and to about 0.03 electron. A positive imbalance makes Vzz more positive, but uneven p orbitals, which aren't counted, often outweigh it.", "The gradient at Pd is what is left of large parts that cancel. In our repeats of gradients over 0.3 × 10²¹ V/m² that passed our other checks, our DFT code's and VASP's sizes differed by over a quarter at 3 of 36 sites of Pd.", "The gradient at Ir is less sure than the known error says.", "At Ca, Pd, Ga1 and Ga2, a coarser mesh of k-points may change the gradient by up to a quarter, or by 0.04 × 10²¹ V/m² where it is small."]}, "run_times": {"this_property": ["Our DFT code, r²SCAN single point with electric field gradients (10 atoms, 2,250 k-points): 88 s on 4 vCPUs (Intel Xeon).", "Our DFT code, r²SCAN single point with electric field gradients on a coarser k-mesh as a check (10 atoms, 968 k-points): 33 s on 4 vCPUs (Intel Xeon).", "Our DFT code, r²SCAN single point (10 atoms, 486 k-points): 26 s on 4 vCPUs (AMD EPYC).", "Together these used 9.8 vCPU-minutes."]}}